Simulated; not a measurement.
{"formula": "RbCu2ZrCl8", "space_group": "P-1", "property": "Bader charges", "method": {"name": "r²SCAN+U+rVV10 (U = 3 eV on Cu), with Bader's analysis of the density", "program": "our DFT code", "known_error": "In our tests on over 100 crystals, our DFT code's and VASP's mean charges of an element differed by 0.01 e in the median, and by about 0.3 e at most, in perchlorates, where our DFT code's match a calculation with all the electrons."}, "notes": ["Sites are numbered by element in the order of the structure's list, and are given only where an element's atoms differ by 0.05 e or more.", "A Bader charge is not an oxidation state: in a salt it's usually smaller, and in an alloy it also counts how the atoms share the space.", "Our own script averages the atoms' charges, and gives any maximum of the density on a bond between two like atoms of a non-metal or metalloid to those atoms.", "The remaining notes are on the crystal's structure and ground state.", "In our tests on five chlorides and bromides, the gap in r²SCAN with a U was up to 1.5 eV too narrow.", "r²SCAN+U+rVV10 can choose the wrong magnetic order, or give one to a crystal that really has none."], "values": {"mean_charges_e": {"Rb": 0.89, "Cu": 0.83, "Zr": 2.45, "Cl": -0.62}, "charges_of_unlike_sites_e": {"Cl1": -0.68, "Cl2": -0.65, "Cl3": -0.61, "Cl4": -0.56}, "mean_basin_volumes_Å3": {"Rb": 28.4, "Cu": 13.5, "Zr": 11.7, "Cl": 30.0}}, "structure": {"cell": {"a": 6.098, "b": 6.56, "c": 8.318, "alpha": 75.39, "beta": 79.84, "gamma": 85.08}, "sites": [["Rb", "1a", 0, 0, 0], ["Cu", "2i", 0.4821, 0.5229, 0.818], ["Zr", "1g", 0, 0.5, 0.5], ["Cl", "2i", 0.0906, 0.5255, 0.7779], ["Cl", "2i", 0.1674, 0.834, 0.3621], ["Cl", "2i", 0.363, 0.303, 0.4429], ["Cl", "2i", 0.4821, 0.2387, 0.0298]], "relaxed_in": "r²SCAN+U+rVV10 (U = 3 eV on Cu)", "starting_structure": "a calculated one from the Alexandria database"}, "ground_state": {"method": "r²SCAN+U+rVV10", "program": "our DFT code", "energy_above_hull_meV_per_atom": 48, "magnetic_order": "antiferromagnetic"}, "notes_on_the_results": {"notes": ["The basins leave out 3% of the cell, where the density is under 0.001 electrons per bohr³."]}, "run_times": {"this_property": ["Our DFT code, r²SCAN+U+rVV10 single point with Bader charges (24 atoms, 60 k-points, spin-polarised): 1.8 min on 16 vCPUs (Intel Xeon)."]}}